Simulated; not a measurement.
{"formula": "YCo", "space_group": "Cmcm", "property": "core-level shift in X-ray photoemission", "of": {"line": "Co 2p", "reference": "CoTe₂, in space group 164"}, "method": {"name": "r²SCAN without spin–orbit coupling, with a core electron lifted to the Fermi level on one atom in a supercell of 64 atoms, and the valence electrons relaxed (ΔSCF). Our own script subtracts the reference crystal's result", "program": "VASP 6.6.1", "known_error": "Our only tests on magnets were ten lines of Fe, Co, Ni, NiO, Co₃Sn₂S₂, CuBi₂O₄ and VN (to which r²SCAN gives moments), of which divalent Cu's lay 1.5 eV below the measured one, and the others from 0.7 below to 0.4 above, while in ionic oxides without moments most lines were about 1 eV too high."}, "notes": ["A positive shift is a higher binding energy than the reference's. The initial-state part is from the level's depth in the ground state, and the screening part is positive where the hole is screened less well than in the reference. Satellites, vibrations and surfaces are left out.", "The level's depth is from the crystal's own cell, and the screening part from two runs of the supercell with the same settings, with the hole and without. There the hole's atom is a species of its own, and the others may have softer PAW files.", "The reference was calculated at its structure as relaxed in r²SCAN+rVV10.", "The remaining notes are on the crystal's structure and ground state.", "A real form can lie above another if it is made at high pressure or temperature. DFT can also misrank two forms, as r²SCAN puts rutile above anatase, and hcp Co above bcc.", "r²SCAN puts the magnetic metals Cr, Fe and Co too low in energy beside many of their compounds, so one that has been made can seem unstable, most of all where that element is among its competing phases.", "r²SCAN can give a metal moments that are too large, or that the real one lacks, and can choose the wrong order."], "caution": "Some of these results are doubtful; see the notes after them.", "structure": {"cell": {"a": 4.108, "b": 10.452, "c": 3.894}, "sites": [["Y", "4c", 0, 0.1431, 0.25], ["Co", "4c", 0, 0.447, 0.25]], "relaxed_in": "r²SCAN", "starting_structure": "a calculated one from the Materials Project"}, "values": {"binding_energy_from_the_fermi_level_eV": 778.2, "binding_energy_shift_eV": 0.14, "initial_state_part_eV": 0.43, "screening_part_eV": -0.29, "counted_from": "the Fermi level", "reference_counted_from": "the Fermi level"}, "ground_state": {"method": "r²SCAN", "program": "our DFT code", "energy_above_hull_meV_per_atom": 17, "magnetic_order": "antiferromagnetic"}, "repeats": [{"of": "a core-hole calculation", "report": ["It gave no result. Co has a moment here. Our DFT code would couple the hole's spin to that, whereas VASP averages over both spins, so the two wouldn't give the same quantity."]}], "notes_on_the_results": {"notes": ["The spins were started in the crystal's antiferromagnetic order. The reference, CoTe₂, is calculated with no moments allowed, so any shift includes what the moments themselves do. The calculated moment on Co, if it is real, would split the line into a multiplet. That is left out, since the level is averaged over both spins, so a spectrum's tallest peak may lie elsewhere. The hole changes its atom's valence moment from 1.5 to 0.5 μB. A real line then has satellites, and this is the energy of its best screened part.", "The remaining notes are on the crystal's structure and ground state.", "The crystal lies 17 meV per atom above another structure of this formula, one from the Materials Project in space group R-3m.", "In its magnetic order, a distortion strains the crystal by up to 0.6%, which is averaged out in the structure that is given."]}, "run_times": {"this_property": ["VASP, r²SCAN ground state with its core levels, 2 runs: 1.9 min (3 atoms, 3,600 k-points) and 33 min (8 atoms, 560 k-points, spin-polarised) on 16 vCPUs (AMD EPYC).", "VASP, r²SCAN ΔSCF core-level binding energy from a ground state and a core-hole run, 2 runs: 18 min (54 atoms, 25 k-points) and 68 min (64 atoms, 18 k-points, spin-polarised) on 16 vCPUs (AMD EPYC).", "Together these used 32 vCPU-hours.", "Its runs, timed or not, include those on its reference."]}}